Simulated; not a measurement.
{"formula": "BaSnSi2O6", "space_group": "Cmcm", "property": "refractive index and optical absorption", "method": {"name": "r²SCAN by independent particles, moved to HSE06's gap, without excitons, local fields, phonons or spin–orbit coupling", "program": "dft", "known_error": "In our tests on 54 crystals with direct gaps over 1.2 eV, it missed the refractive index measured below the gap by 3% on average, while Abbe numbers were about a quarter too high, and absorption near the edge was often only half the measured."}, "notes": ["Coordinates of k are in the reciprocal axes of the conventional cell.", "The remaining notes are on the crystal's structure and ground state.", "The gap in r²SCAN is typically 20 to 30% too narrow, by our tests."], "structure": {"cell": {"a": 5.435, "b": 15.449, "c": 7.205}, "sites": [["Ba", "4c", 0, 0.2851, 0.25], ["Sn", "4c", 0, 0.5792, 0.25], ["Si", "8f", 0, 0.104, 0.5268], ["O", "4a", 0, 0, 0], ["O", "4c", 0, 0.8727, 0.25], ["O", "16h", 0.2463, 0.147, 0.057]], "relaxed_in": "r²SCAN", "starting_structure": "a guess, made by putting other elements into another crystal's structure, and relaxing or resizing it with learned potentials"}, "values": {"refractive_index_at_long_wavelengths": 1.81, "electronic_permittivity": 3.26, "refractive_index_at_589_nm": 1.84, "refractive_index_at_589_nm_by_polarisation": {"along a": 1.85, "along b": 1.82, "along c": 1.86}, "birefringence_at_long_wavelengths": 0.036, "birefringence_at_589_nm": 0.041, "abbe_number": 30, "onset_of_direct_absorption_at_1_per_μm_eV": 4.99, "onset_above_band_gap_eV": 0.34, "onset_of_direct_absorption_at_10_per_μm_eV": 5.0, "direct_absorption_at_589_nm_per_μm": 0, "efficiency_of_an_ideal_solar_cell_0.5_μm_thick_by_direct_absorption_percent": 0.0}, "ground_state": {"method": "r²SCAN", "program": "dft", "energy_above_hull_meV_per_atom": 1, "magnetic_order": "none"}, "notes_on_the_results": {"notes": ["Every transition is moved up by 0.59 eV, which makes the least direct gap 4.99 eV, as in HSE06. The band gap in HSE06 is 4.65 eV, and without phonons nothing is absorbed between the two.", "The transition across r²SCAN's least direct gap, at a point near k = (0, 0.67, 0.17), is allowed: its Kane energy 2|p|²/m is 1.60 eV, as a mean over polarisations (0.00 along a, 0.33 along b and 4.5 along c).", "Some polarisation reaches 1 per μm at 4.99 eV, and at 5.10 eV all of them do, a spread of 0.10 eV. By axis, it is first reached at 5.10 eV along a, 4.99 eV along b and 4.99 eV along c.", "Up to 12 eV, the mean ε₂, smoothed, has peaks of 3.7 at 5.7 eV, 1.8 at 6.9 eV, 3.1 at 9.6 eV and 3.1 at 11.0 eV.", "The onsets share the error of HSE06's gap. In our tests on crystals other than halides to which it gave 4 to 6 eV, HSE06 missed 14 measured band gaps by 0.4 eV on average, nearly always too narrow, and 28 edges of absorption by as much, either way."]}, "run_times": {"this_property": ["HSE06 single point with band energies (20 atoms, 36 k-points, bands at 7 k-points): 42 s on 16 vCPUs (AMD EPYC).", "r²SCAN single point with independent-particle optics, 2 runs (20 atoms, 72 k-points): 20 s (1 k-point for the optics, 46 empty bands) and 13 min (74 empty bands) on 4 vCPUs (AMD EPYC).", "Together these used 63 vCPU-minutes."]}}